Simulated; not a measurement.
{"formula": "SnO2", "space_group": "Pbcn", "property": "point defect", "of": {"defect": "C on O's site"}, "method": {"name": "HSE06 supercell at one k-point, with the atoms held where r²SCAN left them after a search in PBEsol, and corrected for its size", "program": "VASP 6.6.1, with our DFT code for the band gap and the permittivities, and pydefect 0.10.1 for the correction"}, "notes": ["Charges from +4 to −2 were calculated, in a supercell of 96 atoms whose images lie 11.1 Å apart. There, at one mean-value k-point, away from Γ, VASP relaxed 22 defect structures with PBEsol, and then, with r²SCAN, the best at each charge that the defect held. A relaxation stops, often at its first step in the second functional, once it is predicted to gain under 4 meV more in the first or 8 meV in the second, and that gain is counted. One that runs out of steps may have up to 50 meV left. The size correction (after Kumagai and Oba) uses a static permittivity of 11.4 to 12.0 by axis.", "VASP then ran HSE06 on six of the defect's structures and on the perfect cell, with the atoms held. Those are the states that were stable in r²SCAN or might become so, and the hybrid hasn't tested any other charge. The valence-band top is the perfect cell's highest level, moved by r²SCAN's step from its k-point to the true top, and the gap of 3.1 eV is HSE06's by our DFT code. These values leave out spin–orbit coupling, which hardly changes the ground state's gap.", "The remaining notes are on the crystal's structure and ground state.", "The gap of an oxide of Zn, Cd, In or tetravalent Sn in r²SCAN is often half the real one."], "caution": "Some of these results are doubtful; see the notes after them.", "structure": {"cell": {"a": 4.731, "b": 5.745, "c": 5.239}, "sites": [["Sn", "4c", 0, 0.1651, 0.25], ["O", "8d", 0.2298, 0.1077, 0.5789]], "relaxed_in": "r²SCAN", "starting_structure": "a calculated one from the Open Quantum Materials Database"}, "values": {"host_band_gap_eV": 3.13, "stable_charges": [4, 2, 1, 0, -1], "further_charges_may_be_stable": true, "transition_levels": [{"charges": "+4/+2", "above_valence_band_eV": 2.08, "below_conduction_band_eV": 1.05}, {"charges": "+2/+1", "above_valence_band_eV": 2.24, "below_conduction_band_eV": 0.89}, {"charges": "+1/0", "above_valence_band_eV": 2.7, "below_conduction_band_eV": 0.43}, {"charges": "0/-1", "above_valence_band_eV": 3.1, "below_conduction_band_eV": 0.04}]}, "ground_state": {"method": "r²SCAN", "program": "our DFT code", "energy_above_hull_meV_per_atom": 17, "magnetic_order": "none"}, "notes_on_the_results": {"notes": ["As the Fermi level rises through the gap, the defect's charge goes from +4 to +2, then +1, then 0, then −1. (+4/+2) lies 2.08 eV above the valence-band top and 1.05 eV below the conduction-band bottom. It takes more than one electron at once (negative U), and there the charge +3 lies 0.53 eV higher. (+2/+1) lies 2.24 eV above the valence-band top and 0.89 eV below the conduction-band bottom. (+1/0) lies 2.70 eV above the valence-band top and 0.43 eV below the conduction-band bottom. (0/−1) lies 3.10 eV above the valence-band top and 0.04 eV below the conduction-band bottom.", "Counting from the valence-band top, the study from r²SCAN's energies, in the same gap, has (+4/+2) at 1.99 eV; (+2/+1) at 2.16 eV; (+1/0) at 2.77 eV; (0/−1) at 2.98 eV.", "At a charge of −1, with one unpaired electron and 77% of the atoms' spin on one C, it has 3 Sn at 2.06 to 2.10 Å, where O had 3 Sn at 2.04 to 2.11 Å. At a charge of 0, it has 1 O at 1.54 Å and 3 Sn at 2.10 to 2.23 Å, where O had 3 Sn at 2.04 to 2.11 Å, and lies 0.6 Å off the site, and one O atom has moved 0.8 Å towards the defect's site. At a charge of +1, with one unpaired electron and 44% of the atoms' spin on one C, it has 1 O at 1.41 Å and 1 Sn at 2.13 Å, where O had 3 Sn at 2.04 to 2.11 Å (of which 2 Sn are now 2.35 to 2.41 Å away), and lies 0.7 Å off the site, and one O atom has moved 0.9 Å towards the defect's site. At a charge of +2, it has 1 O at 1.30 Å and 1 Sn at 2.14 Å, where O had 3 Sn at 2.04 to 2.11 Å (of which 2 Sn are now 2.36 to 2.86 Å away), and lies 0.8 Å off the site, and one O atom has moved 0.9 Å towards the defect's site. At a charge of +4, it has 2 O at 1.28 to 1.32 Å and 1 Sn at 2.18 Å, where O had 3 Sn at 2.04 to 2.11 Å (of which 2 Sn are now 3.18 to 3.78 Å away), and lies 1.8 Å off the site.", "At a charge of +2, HSE06 leaves a force of 1.5 eV/Å, net of any in the perfect cell, on an atom, so that state might gain up to some tenths of an eV by relaxing.", "No charge more positive than +4 was calculated, though it may reach one, so a level may be missing. Only the nearest neighbours are listed, so longer bonds may be left out.", "The level (0/−1) lies so near the conduction-band bottom that the charge −1 may not be stable. HSE06 often makes so wide a gap too narrow, by a few tenths of an eV or, in the widest, by over 2 eV, so levels may lie further from one edge or both than is given, and one just inside the true gap may be missed.", "The remaining notes are on the crystal's structure and ground state.", "The crystal lies 17 meV per atom above another structure of this formula, one from the Materials Project in space group P4_2/mnm."], "on_the_method": {"known_error": "Only two deep acceptors' levels were checked, which were 0.06 and 0.13 eV deeper than measured."}}, "run_times": {"this_property": ["Our DFT code, r²SCAN single point (12 atoms, 72 k-points): 7 s on 4 vCPUs (Intel Xeon Platinum 8488C).", "Our DFT code, HSE06 single point with band energies (12 atoms, 64 k-points, bands at 2 k-points): 21 s on 16 vCPUs (Intel Xeon 6975P-C).", "Our DFT code, r²SCAN single point with band energies (12 atoms, 128 k-points, bands at 4 k-points): 5 s on 4 vCPUs (AMD EPYC).", "Our DFT code, r²SCAN DFPT Γ-point phonons, permittivity and Born charges with their ground state (12 atoms, 120 k-points, further k-points of its own for the field's response): 2.6 min on 4 vCPUs (Intel Xeon 6975P-C).", "pydefect, finite-size charge corrections, 30 runs: 2 to 4 s each on 4 vCPUs, summing to 68 s.", "Its runs, timed or not, include those on the perfect crystal, and the semilocal search for the defect's structures."]}}